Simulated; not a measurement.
{"title": "First ligand exchange, on α-cristobalite SiO₂(101) with 4.9 single silanols per nm²: Si₂Cl₆ binds at O–H and loses SiCl₃ as SiHCl₃", "sort": "first ligand exchange", "process": "Steps of this sort occur in a precursor's half-cycle of atomic layer deposition. These molecules and this surface are one of many combinations that were calculated for comparison, and need not be a working process.", "equation": "O–H* + Si₂Cl₆ → O–SiCl₃* + SiHCl₃", "notation": "A star marks what is bound to the surface. SiCl₃ is trichlorosilyl.", "surface": "α-cristobalite SiO₂(101) with 4.9 single silanols per nm²", "molecules": ["Si₂Cl₆, hexachlorodisilane (HCDS)", "SiHCl₃, trichlorosilane (TCS)"], "series": [{"series": "on several surfaces: Si₂Cl₆ binds at X–H and loses SiCl₃ as SiHCl₃", "what_changes": "the surface", "here": "α-cristobalite SiO₂(101) with 4.9 single silanols per nm²"}, {"series": "on α-cristobalite SiO₂(101) with 4.9 single silanols per nm²: SiCl₃L binds at O–H and loses L as HL", "what_changes": "the ligand L", "here": "SiCl₃"}, {"series": "on α-cristobalite SiO₂(101) with 4.9 single silanols per nm²: Si₂Cl₆ binds at O–H and loses L as HL", "what_changes": "which ligand L reacts", "here": "SiCl₃"}], "method": {"slab": "The slab was cut from the bulk crystal, with two sheets of tetrahedra. Its lowest layers are held at the bulk's places, and their cut bonds are capped with H. Its top was annealed with the learned potential PET-MAD-S 1.6, and r²SCAN+rVV10 then chose among several forms. The cell has r²SCAN+rVV10's own lattice constants. For this record DFT relaxed all but the 40 held atoms of the slab's 112 (Si₃₂H₁₆O₆₄), in a periodic cell of 12.86 by 12.86 Å at 99° (1.63 nm²) that is 25 Å high. Any DFT that went into making the slab beforehand, as for its lattice constants, was done in our DFT code, another plane-wave PAW code.", "dft": "Plane-wave PAW DFT in VASP 6.6.1, with a cutoff of 500 eV, the Γ point alone, Gaussian smearing of 0.01 eV and a dipole correction. Each gas is one molecule in a box, at the same cutoff. The PAW datasets are VASP's Cl_h, H_GW, O_GW_new and Si, whose projectors are applied in real space on slabs. Structures were converged on r²SCAN+rVV10's own forces, to 0.03 eV/Å unless a doubt says otherwise, by our optimiser, in which a learned potential only chooses the next point. Each energy is then a single point from a fresh start, with its total moment held at a whole number. Where a closed shell on a slab had orbitals that polarise easily, or a narrow gap, a start with opposed moments was tried too, and a triplet if that won, if the gap was narrow or, in r²SCAN+rVV10, if one atom had filled and empty levels close together. A molecule with a small gap was tried at other total moments. Other methods began from r²SCAN+rVV10's moments, and on a slab kept an open shell's total. The lowest state is given, and that search can miss a lower one. The values in HSE06-D3(BJ), rev-vdW-DF2 and RPBE are such single points on r²SCAN+rVV10's structures, and not those methods' own minima or saddles. RPBE has no dispersion term, so can put a state that dispersion binds, as it does a large adsorbed molecule, far too high. The values on a finer k-mesh are single points on the same structures. Short launches in RPBE start each run, seed its spins, and print the charges of r²SCAN+rVV10's orbitals, which they then hold still. Their energies and forces, of which VASP can warn, aren't used.", "search": "Paths were searched with the potential PET-MAD (PET-MAD-S 1.6, learned from r²SCAN without spin), with D3(BJ) added. From 4 choices of reacting atoms it relaxed 204 poses with the bonds half made, tried to climb from 25 of them to saddles, and drove the bonds from 20 other starts, and found 23 paths, repeats included. The choices were of these sorts: at an OH bonded to one Si, with that group's own hydrogen; at an OH bonded to one Si, whose proton is passed on by an OH bonded to one Si. A second learned potential made 147 further searches for saddles and relaxed 200 poses of the adsorbed gas. 5 of the lowest paths were then tried in DFT. The record gives one that runs downhill from the gas if there is one, and otherwise the lowest, preferring those without side reactions. Each saddle has a negative curvature in DFT, and was followed down on both sides. A lower path, or another reaction altogether, may exist. Any barrier between the gas and the path's start wasn't searched for in DFT.", "clusters": "A value “on a cluster” is the slab's in HSE06-D3(BJ), plus the named method's less HSE06-D3(BJ)'s on H4Cl6OSi3, which is cut from each structure around the reacting atoms, with H on its 3 cut bonds. A gas is its own cluster. Those runs are PySCF's, all-electron and scalar-relativistic (X2C), with density fitting and no counterpoise correction. The functionals are in x2c-TZVPPall with added diffuse functions, and the VV10 and rVV10 terms are evaluated on densities that were converged without them. CCSD(T) is on restricted Hartree–Fock orbitals in x2c-TZVPPall, with a frozen core, and without the empty natural orbitals that MP2 and HSE06 hardly fill. MP2 adds those orbitals and the step to x2c-QZVPPall with diffuse functions, without extrapolating. Whatever the cluster leaves out, such as most of a molecule's binding by dispersion, stays the hybrid's. As a test of the cut, the change from r²SCAN+rVV10 to HSE06-D3(BJ) in the barrier differs by 0.08 eV between cluster and slab, or 5% of that value. In six other cases, ωB97M-V's values on a cluster lay a mean 0.07 eV (6%) from its values on the whole slab in our DFT code, mostly binding more, and 0.19 eV (25%) for one adsorption.", "zero_point_terms": "They are harmonic, from the vibrations of 11 atoms at and around the reacting bonds, with all the others held. Each is for r²SCAN+rVV10's own states, and needn't suit a method whose value is between others. DFT's are from central differences of 0.03 Å, which soften the turning of an X–H, so that a free H₂'s or HF's reads up to about 200i cm⁻¹. "}, "known_errors": ["This sort of step missed our check against measurements. Against 4 measured apparent activation energies, of silanes with silica's OH and of water with Al–CH₃, with zero-point terms added, r²SCAN+rVV10 was off by 0.27 eV on average (31% of their mean size), and too low in 2. On the same structures the error was 0.26 eV (30%) in HSE06-D3(BJ), 0.28 eV (33%) in rev-vdW-DF2, 0.48 eV (56%) in RPBE. Of 5 differences over 0.3 eV between those cases, r²SCAN+rVV10 had the right sign in 3, and was off by 0.45 eV (55%) on average. One reference was measured in supercritical CO₂, and one is our slope through two measured rates. No barrier of a metal precursor, or on a nitride, was checked. As a rough test of energies, one molecule's ligand exchanges in r²SCAN+rVV10 released this share of a whole cycle's measured heat, which includes the film's condensation: 72% for Al₂O₃. These checks, and any counts of repeated searches, are from calculations in our DFT code, another code. On our DFT code's structures for 81 cases, VASP's barriers and energies differed from that code's by a mean 0.016 eV in r²SCAN+rVV10 (1.4% of their mean size), by 0.009 eV or less in HSE06-D3(BJ) and RPBE (under 1%), and by 0.031 eV in rev-vdW-DF2 (3%). In the 38 quickest of 64 cases that were repeated whole, r²SCAN+rVV10's values differed by a median 0.013 eV (1%). But three of those searches ended with another path or site, and had values up to fourfold, or 1.5 eV, apart.", "In 97 random steps of this kind, searched with one potential, a second search with twice the tries found a path more than 0.1 eV lower, or one with no barrier, in 16, where barriers averaged 0.9 eV. Three slower ones hadn't ended, and neither search can find a mechanism that wasn't among its routes.", "In our DFT code, a finer k-mesh moved barriers and reaction energies by under 0.01 eV on average (under 1%), and by 0.17 eV at most.", "Energies are electronic ones, extrapolated to no smearing, with no zero-point, thermal or entropy terms and no spin–orbit coupling. They hold for this slab and coverage, and the slab's size wasn't varied for this case."], "doubts": ["Some of these results are doubtful; see the notes after them."], "reacting_bonds": {"site_and_mechanism": "at an OH bonded to one Si, with that group's own hydrogen", "bonds_to_form": ["H109–Si115", "Si113–O105"], "bonds_to_break": ["O105–H109", "Si113–Si115"]}, "outcome": "One saddle was found on the path.", "values": [{"quantity": "barrier", "definition": "The energy of the saddle less that of the adsorbed complex. The path itself starts 0.88 eV above the latter, and no barrier between those two was calculated.", "eV": {"r²SCAN+rVV10": 1.57, "CCSD(T) on a cluster": 1.64, "HSE06-D3(BJ)": 1.51, "rev-vdW-DF2": 1.47, "RPBE": 1.58, "ωB97M-V on a cluster": 1.49, "r²SCAN+rVV10 on a finer k-mesh": 1.57}, "agreement": "The slab's 3 methods with dispersion span 0.10 eV, or 6% of r²SCAN+rVV10's value.", "zero_point_term_to_add_eV": {"r²SCAN+rVV10": -0.08}}, {"quantity": "saddle's energy from the gas", "definition": "The energy of the saddle less that of the reactants apart. It's negative where the saddle lies below the gas's level.", "eV": {"r²SCAN+rVV10": 0.94, "CCSD(T) on a cluster": 0.97, "HSE06-D3(BJ)": 0.82, "rev-vdW-DF2": 0.93, "RPBE": 2.09, "ωB97M-V on a cluster": 0.81, "r²SCAN+rVV10 on a finer k-mesh": 0.94}, "agreement": "The slab's 3 methods with dispersion agree on the sign, and span 0.12 eV, or 13% of r²SCAN+rVV10's value. RPBE, without dispersion, has the same sign as r²SCAN+rVV10.", "zero_point_term_to_add_eV": {"r²SCAN+rVV10": -0.06}}, {"quantity": "reverse barrier", "definition": "The energy of the saddle less that of the path's end.", "eV": {"r²SCAN+rVV10": 2.62, "CCSD(T) on a cluster": 2.92, "HSE06-D3(BJ)": 2.55, "rev-vdW-DF2": 2.39, "RPBE": 2.75, "ωB97M-V on a cluster": 2.76, "r²SCAN+rVV10 on a finer k-mesh": 2.62}, "agreement": "The slab's 3 methods with dispersion span 0.23 eV, or 9% of r²SCAN+rVV10's value.", "zero_point_term_to_add_eV": {"r²SCAN+rVV10": -0.04}}, {"quantity": "largest rise", "definition": "Each method's own largest rise from one state to a later one, between the reactants and the products, among the states that it calculated. In r²SCAN+rVV10 it's from the adsorbed complex to the saddle.", "eV": {"r²SCAN+rVV10": 1.57, "CCSD(T) on a cluster": 1.64, "HSE06-D3(BJ)": 1.51, "rev-vdW-DF2": 1.47, "RPBE": 2.09, "ωB97M-V on a cluster": 1.49, "r²SCAN+rVV10 on a finer k-mesh": 1.57}, "agreement": "The slab's 3 methods with dispersion span 0.10 eV, or 6% of r²SCAN+rVV10's value.", "zero_point_term_to_add_eV": {"r²SCAN+rVV10": -0.08}}, {"quantity": "adsorption energy", "definition": "The energy of the adsorbed complex less that of the reactants apart. It's negative where the gas binds, before it reacts. Only places near the reacting sites were searched.", "eV": {"r²SCAN+rVV10": -0.62, "CCSD(T) on a cluster": -0.67, "HSE06-D3(BJ)": -0.69, "rev-vdW-DF2": -0.54, "RPBE": 0.5, "ωB97M-V on a cluster": -0.68, "r²SCAN+rVV10 on a finer k-mesh": -0.62}, "agreement": "The slab's 3 methods with dispersion agree on the sign, and span 0.15 eV, or 24% of r²SCAN+rVV10's value. RPBE, without dispersion, has the opposite sign to r²SCAN+rVV10.", "zero_point_term_to_add_eV": {"r²SCAN+rVV10": 0.02}}, {"quantity": "reaction energy", "definition": "The energy of the products apart less that of the reactants apart. It's negative where the step releases energy. The surface after was relaxed from this path's end, and may not be in its lowest form.", "eV": {"r²SCAN+rVV10": -1.36, "CCSD(T) on a cluster": -1.58, "HSE06-D3(BJ)": -1.32, "rev-vdW-DF2": -1.16, "RPBE": -0.92, "ωB97M-V on a cluster": -1.56, "r²SCAN+rVV10 on a finer k-mesh": -1.36}, "agreement": "The slab's 3 methods with dispersion agree on the sign, and span 0.20 eV, or 15% of r²SCAN+rVV10's value. RPBE, without dispersion, has the same sign as r²SCAN+rVV10.", "zero_point_term_to_add_eV": {"r²SCAN+rVV10": -0.04}}, {"quantity": "reaction energy to the lowest product found", "definition": "The same equation's energy, to the lowest product of a separate search over sites and conformers, which a learned potential proposed and DFT relaxed. No path to that product was calculated. This case's series take this value. Its route or site, before it relaxed: at an OH bonded to one Si, whose proton is passed on by an OH bonded to one Si. In it O98 is bonded to Si113 and Si74; H102 is bonded to O105; O105 is bonded to H102 and Si81; Si113 is bonded to O98, Cl120, Cl119 and Cl118.", "eV": {"r²SCAN+rVV10": -1.47, "HSE06-D3(BJ)": -1.43, "rev-vdW-DF2": -1.28, "RPBE": -0.93, "r²SCAN+rVV10 on a finer k-mesh": -1.47}, "agreement": "The slab's 3 methods with dispersion agree on the sign, and span 0.19 eV, or 13% of r²SCAN+rVV10's value. RPBE, without dispersion, has the same sign as r²SCAN+rVV10."}, {"quantity": "reaction energy before anything leaves", "definition": "The energy of the path's end less that of the reactants apart.", "eV": {"r²SCAN+rVV10": -1.68, "CCSD(T) on a cluster": -1.95, "HSE06-D3(BJ)": -1.73, "rev-vdW-DF2": -1.46, "RPBE": -0.66, "ωB97M-V on a cluster": -1.95, "r²SCAN+rVV10 on a finer k-mesh": -1.68}, "agreement": "The slab's 3 methods with dispersion agree on the sign, and span 0.27 eV, or 16% of r²SCAN+rVV10's value. RPBE, without dispersion, has the same sign as r²SCAN+rVV10.", "zero_point_term_to_add_eV": {"r²SCAN+rVV10": -0.02}}, {"quantity": "desorption energy of what leaves", "definition": "The energy of the products apart less that of the path's end. It includes the surface's relaxation afterwards, and no barrier to it was searched for.", "eV": {"r²SCAN+rVV10": 0.31, "CCSD(T) on a cluster": 0.36, "HSE06-D3(BJ)": 0.41, "rev-vdW-DF2": 0.3, "RPBE": -0.26, "ωB97M-V on a cluster": 0.39, "r²SCAN+rVV10 on a finer k-mesh": 0.31}, "agreement": "The slab's 3 methods with dispersion agree on the sign, and span 0.11 eV, or 35% of r²SCAN+rVV10's value. RPBE, without dispersion, has the opposite sign to r²SCAN+rVV10.", "zero_point_term_to_add_eV": {"r²SCAN+rVV10": -0.02}}], "rate_constants": {"about": "log₁₀ of rates in s⁻¹ over one saddle at one site, by harmonic transition-state theory. Each takes its method's energies, and r²SCAN+rVV10's quantum vibrations of the atoms that the zero-point terms cover, with those under 50 cm⁻¹ raised to that. The spread is that of the methods with dispersion. It isn't the whole error, since tunnelling, other paths, anharmonic motion and the other atoms' entropy are left out. None is given where a barrier is too low for the theory, or from a molecule that the method binds by under 3kT. They haven't been checked against measurements, and aren't rates of growth or etching.", "tables": [{"of": "From the gas over the saddle. It's for a free site and an ideal gas at 1 Torr, and holds while adsorbed molecules mostly desorb again. None is given where they would mostly fill the site.", "rates": [{"celsius": 100, "log10_per_second": {"r²SCAN+rVV10": -13.1, "CCSD(T) on a cluster": -13.5, "HSE06-D3(BJ)": -11.5, "rev-vdW-DF2": -13.0, "RPBE": -28.6, "ωB97M-V on a cluster": -11.4}, "spread_in_decades": 2.1}, {"celsius": 200, "log10_per_second": {"r²SCAN+rVV10": -10.5, "CCSD(T) on a cluster": -10.8, "HSE06-D3(BJ)": -9.2, "rev-vdW-DF2": -10.3, "RPBE": -22.6, "ωB97M-V on a cluster": -9.1}, "spread_in_decades": 1.7}, {"celsius": 300, "log10_per_second": {"r²SCAN+rVV10": -8.7, "CCSD(T) on a cluster": -9.0, "HSE06-D3(BJ)": -7.6, "rev-vdW-DF2": -8.6, "RPBE": -18.8, "ωB97M-V on a cluster": -7.6}, "spread_in_decades": 1.4}, {"celsius": 400, "log10_per_second": {"r²SCAN+rVV10": -7.4, "CCSD(T) on a cluster": -7.7, "HSE06-D3(BJ)": -6.5, "rev-vdW-DF2": -7.3, "RPBE": -16.0, "ωB97M-V on a cluster": -6.5}, "spread_in_decades": 1.2}]}, {"of": "From the adsorbed complex over the saddle. The molecule can desorb instead, so this doesn't rank gases by how readily they react.", "rates": [{"celsius": 100, "log10_per_second": {"r²SCAN+rVV10": -8.1, "CCSD(T) on a cluster": -9.1, "HSE06-D3(BJ)": -7.4, "rev-vdW-DF2": -6.8, "RPBE": null, "ωB97M-V on a cluster": -7.1}, "spread_in_decades": 2.3}, {"celsius": 200, "log10_per_second": {"r²SCAN+rVV10": -3.9, "CCSD(T) on a cluster": -4.6, "HSE06-D3(BJ)": -3.3, "rev-vdW-DF2": -2.9, "RPBE": null, "ωB97M-V on a cluster": -3.0}, "spread_in_decades": 1.7}, {"celsius": 300, "log10_per_second": {"r²SCAN+rVV10": -1.1, "CCSD(T) on a cluster": -1.7, "HSE06-D3(BJ)": -0.6, "rev-vdW-DF2": -0.3, "RPBE": null, "ωB97M-V on a cluster": -0.4}, "spread_in_decades": 1.4}, {"celsius": 400, "log10_per_second": {"r²SCAN+rVV10": 0.8, "CCSD(T) on a cluster": 0.3, "HSE06-D3(BJ)": 1.2, "rev-vdW-DF2": 1.5, "RPBE": null, "ωB97M-V on a cluster": 1.4}, "spread_in_decades": 1.2}]}, {"of": "Backwards from the path's end over the saddle. The molecule can desorb instead, so this doesn't rank gases by how readily they react.", "rates": [{"celsius": 100, "log10_per_second": {"r²SCAN+rVV10": -23.0, "CCSD(T) on a cluster": -27.1, "HSE06-D3(BJ)": -22.1, "rev-vdW-DF2": -19.9, "RPBE": null, "ωB97M-V on a cluster": -24.9}, "spread_in_decades": 7.2}, {"celsius": 200, "log10_per_second": {"r²SCAN+rVV10": -15.6, "CCSD(T) on a cluster": -18.8, "HSE06-D3(BJ)": -14.9, "rev-vdW-DF2": -13.1, "RPBE": null, "ωB97M-V on a cluster": -17.1}, "spread_in_decades": 5.7}, {"celsius": 300, "log10_per_second": {"r²SCAN+rVV10": -10.8, "CCSD(T) on a cluster": -13.4, "HSE06-D3(BJ)": -10.2, "rev-vdW-DF2": -8.8, "RPBE": null, "ωB97M-V on a cluster": -12.0}, "spread_in_decades": 4.6}, {"celsius": 400, "log10_per_second": {"r²SCAN+rVV10": -7.4, "CCSD(T) on a cluster": -9.7, "HSE06-D3(BJ)": -6.9, "rev-vdW-DF2": -5.7, "RPBE": null, "ωB97M-V on a cluster": -8.4}, "spread_in_decades": 4.0}]}]}, "notes": ["HSE06-D3(BJ)'s exact exchange is on VASP's coarser grid (PRECFOCK = Fast). "], "states": {"about": "All of these are r²SCAN+rVV10's, unless a key names another method. An atom's number is its place in the cell, and a bonded neighbour is any atom within about 1.3 times the sum of the covalent radii, which at a saddle can be a mere contact. Energies count from the surface before the step, with any arriving gas far away. An imaginary wavenumber is from DFT's curvature along a direction that the optimiser's model gave, so its size is roughly a lower limit. Stiff vibrations are the harmonic ones above 1300 cm⁻¹, of the atoms around the reacting bonds alone. A slab's gap and edges are those of the whole thin slab at its k-points, surface states and underside included, so they aren't the material's own. Where a molecule has no bound empty level, its LUMO is a state of its box. The dipole is the whole cell's, and is positive where its positive end is on top. Bader's charges are from VASP's smooth valence density, in basins that critic2 found, and in tests lay up to 0.23 e from those of our DFT code (about 6% of Si's, and 10% of H's). Bader's charges are left out where their basins were doubtful, and on a slab with covalent bonds between like atoms, where their signs can mislead. Hirshfeld's are on another scale, and are usually several times smaller. ", "in_order": [{"state": "the surface before the step", "is": "a minimum", "lengths_Å": {"O105–H109": 0.96}, "stiff_vibrations_per_cm": [3772], "bonded_neighbours_Å": {"O105": "H109 0.96, Si81 1.63", "H109": "O105 0.96"}, "bader_charges_e": {"O105": -1.47, "H109": 0.68}, "hirshfeld_charges_e": {"O105": -0.28, "H109": 0.16}, "gap_eV": {"r²SCAN+rVV10": 6.71, "HSE06-D3(BJ)": 7.75}, "band_edges_from_the_vacuum_eV": {"r²SCAN+rVV10": {"highest_filled": -8.31, "lowest_empty": -1.59}, "HSE06-D3(BJ)": {"highest_filled": -9.19, "lowest_empty": -1.44}}, "dipole_e_Å": -0.1}, {"state": "the arriving gas", "is": "a molecule of Si₂Cl₆", "lengths_Å": {"Si113–Si115": 2.33}, "bonded_neighbours_Å": {"Si113": "Cl120 2.03, Cl118 2.03, Cl119 2.03, Si115 2.33", "Si115": "Cl114 2.03, Cl117 2.03, Cl116 2.03, Si113 2.33"}, "hirshfeld_charges_e": {"Si113": 0.26, "Si115": 0.26}, "homo_lumo_gap_eV": {"r²SCAN+rVV10": 6.09, "HSE06-D3(BJ)": 6.83}}, {"state": "the adsorbed complex", "is": "a minimum off the path, the lowest that was found with the gas whole, which may lie at another site", "energy_eV": -0.62, "lengths_Å": {"Si113–Si115": 2.36, "Cl119–H110": 2.62, "Cl119–H102": 2.73}, "stiff_vibrations_per_cm": [3762], "bonded_neighbours_Å": {"H102": "O98 0.97", "H110": "O106 0.96", "Si113": "Cl120 2.03, Cl118 2.03, Cl119 2.05, Si115 2.36", "Si115": "Cl114 2.03, Cl116 2.03, Cl117 2.04, Si113 2.36", "Cl119": "Si113 2.05"}, "bader_charges_e": {"H102": 0.7, "H110": 0.67, "Si113": 2.15, "Si115": 2.21, "Cl119": -0.72, "sum over the atoms from the gas": 0.02}, "hirshfeld_charges_e": {"H102": 0.12, "H110": 0.14, "Si113": 0.27, "Si115": 0.27, "Cl119": -0.05}, "gap_eV": {"r²SCAN+rVV10": 5.89, "HSE06-D3(BJ)": 6.67}, "dipole_e_Å": -0.12}, {"state": "the path's start", "is": "a minimum", "energy_eV": 0.26, "lengths_Å": {"H109–Si115": 2.82, "Si113–O105": 1.93, "O105–H109": 0.98, "Si113–Si115": 2.39}}, {"state": "the saddle", "is": "a saddle", "energy_eV": 0.94, "lengths_Å": {"H109–Si115": 2.22, "Si113–O105": 1.75, "O105–H109": 1.04, "Si113–Si115": 3.01}, "angles_deg": {"O105–H109–Si115": 141, "Si113–Si115–H109": 45, "H109–O105–Si113": 97, "Si115–Si113–O105": 76}, "imaginary_wavenumber_per_cm": 298, "stiff_vibrations_per_cm": [2447], "bonded_neighbours_Å": {"O105": "H109 1.04, Si81 1.74, Si113 1.75", "H109": "O105 1.04", "Si113": "O105 1.75, Cl118 2.01, Cl120 2.04, Cl119 2.05", "Si115": "Cl117 2.07, Cl116 2.12, Cl114 2.12"}, "bader_charges_e": {"O105": -1.57, "H109": 0.62, "Si113": 2.86, "Si115": 1.69}, "hirshfeld_charges_e": {"O105": -0.17, "H109": 0.12, "Si113": 0.39, "Si115": 0.17}, "gap_eV": {"r²SCAN+rVV10": 3.77, "HSE06-D3(BJ)": 4.45}, "dipole_e_Å": -0.47}, {"state": "the path's end", "is": "a minimum", "energy_eV": -1.68, "lengths_Å": {"H109–Si115": 1.46, "Si113–O105": 1.61, "O105–H109": 3.03, "Si113–Si115": 4.38}, "stiff_vibrations_per_cm": [2333], "bonded_neighbours_Å": {"O105": "Si113 1.61, Si81 1.63", "H109": "Si115 1.46", "Si113": "O105 1.61, Cl118 2.02, Cl119 2.03, Cl120 2.04", "Si115": "H109 1.46, Cl117 2.02, Cl114 2.04, Cl116 2.04"}, "bader_charges_e": {"O105": -1.61, "H109": -0.58, "Si113": 3.0, "Si115": 2.8}, "hirshfeld_charges_e": {"O105": -0.3, "H109": -0.07, "Si113": 0.42, "Si115": 0.34}, "gap_eV": {"r²SCAN+rVV10": 6.52, "HSE06-D3(BJ)": 7.58}, "dipole_e_Å": 0.03}, {"state": "the surface after the step", "is": "a minimum", "lengths_Å": {"Si113–O105": 1.59}, "bonded_neighbours_Å": {"O105": "Si113 1.59, Si81 1.62", "Si113": "O105 1.59, Cl118 2.01, Cl119 2.04, Cl120 2.04"}, "bader_charges_e": {"O105": -1.62, "Si113": 3.01}, "hirshfeld_charges_e": {"O105": -0.29, "Si113": 0.43}, "gap_eV": {"r²SCAN+rVV10": 6.51, "HSE06-D3(BJ)": 7.53}, "band_edges_from_the_vacuum_eV": {"r²SCAN+rVV10": {"highest_filled": -7.98, "lowest_empty": -1.47}, "HSE06-D3(BJ)": {"highest_filled": -8.91, "lowest_empty": -1.38}}, "dipole_e_Å": 0.06}, {"state": "the leaving gas", "is": "a molecule of SiHCl₃", "lengths_Å": {"H109–Si115": 1.47}, "stiff_vibrations_per_cm": [2303], "bonded_neighbours_Å": {"H109": "Si115 1.47", "Si115": "H109 1.47, Cl117 2.03, Cl116 2.03, Cl114 2.03"}, "bader_charges_e": {"H109": -0.62, "Si115": 2.84}, "hirshfeld_charges_e": {"H109": -0.06, "Si115": 0.35}, "homo_lumo_gap_eV": {"r²SCAN+rVV10": 7.48, "HSE06-D3(BJ)": 8.24}}]}, "structures": {"about": "Positions in Å of the reacting groups and the atoms that hold them, with the vacuum along +z. The slab is periodic in its plane, so two bonded atoms may be printed a cell apart. The minima and saddles are r²SCAN+rVV10's.", "the path's start": "Si81 5.11 12.20 12.73; O105 4.87 11.44 14.26; H109 4.92 10.46 14.19; Si113 4.33 12.13 15.98; Cl114 2.46 8.88 15.80; Si115 3.95 9.92 16.79; Cl116 5.64 8.71 16.68; Cl117 3.44 9.99 18.75; Cl118 5.90 12.37 17.31; Cl119 4.53 14.05 15.08; Cl120 2.33 12.58 16.60", "the saddle": "Si81 5.14 12.25 12.71; O105 4.90 11.73 14.35; H109 4.71 10.76 14.71; Si113 4.58 12.58 15.84; Cl114 2.25 8.80 15.82; Si115 4.02 9.71 16.54; Cl116 5.35 8.07 16.72; Cl117 3.58 10.07 18.54; Cl118 6.03 12.37 17.22; Cl119 4.85 14.49 15.14; Cl120 2.63 12.68 16.44", "the path's end": "Si81 5.12 12.30 12.80; O105 4.90 11.80 14.34; H109 4.37 9.42 16.12; Si113 4.75 12.56 15.75; Cl114 1.63 8.54 15.80; Si115 3.43 8.50 16.77; Cl116 4.17 6.60 16.67; Cl117 3.16 8.99 18.71; Cl118 6.13 11.86 17.04; Cl119 4.93 14.56 15.53; Cl120 2.90 12.19 16.53"}, "notes_on_the_results": {"doubts": ["The path's start lies 0.88 eV above the adsorbed complex. No path up to it was converged, so a higher saddle may lie there. Or a much easier way may start from that complex."]}, "run_times": ["search for the step's paths with the learned potential PET-MAD and D3(BJ) (120 atoms): 6,737 s on 16 vCPUs (AMD EPYC).", "first guesses at the step's saddles with the learned potential PET-MAD and D3(BJ) (120 atoms): 446 s on 16 vCPUs (AMD EPYC).", "searches for saddles and their ends with a learned potential, and not DFT, 3 runs (120 atoms): 23 to 375 s each on one shared H100.", "relaxations with a learned potential, and not DFT, 2 runs (115 to 120 atoms): 30 to 37 s each on one shared H100.", "checks of the proposed structures with the learned potential PET-MAD and D3(BJ), 2 runs (120 atoms): 41 to 264 s each on 8 vCPUs (AMD EPYC, Intel Xeon).", "search for the lowest product with the learned potential PET-MAD and D3(BJ) (120 atoms): 647 s on 16 vCPUs (AMD EPYC).", "single points of a molecule or a capped cluster in HSE06-D3(BJ), ωB97M-V, r²SCAN+rVV10, in a triple-zeta basis, in PySCF, 4 runs (5 to 9 atoms): 24 to 69 s each on 8 vCPUs (AMD EPYC).", "CCSD(T) of a molecule or a capped cluster in a triple-zeta basis, with MP2 in a quadruple-zeta one, in PySCF, 3 runs (5 to 9 atoms): 13 to 121 s each on 8 vCPUs (AMD EPYC).", "CCSD(T) of a molecule or a capped cluster in a triple-zeta basis, with MP2 in a quadruple-zeta one, in PySCF, 4 runs (8 to 14 atoms): 249 to 1,822 s each on 16 vCPUs (AMD EPYC, Intel Xeon).", "single points of a molecule or a capped cluster in HSE06-D3(BJ), ωB97M-V, r²SCAN+rVV10, in a triple-zeta basis, in PySCF, 3 runs (14 atoms): 118 to 154 s each on 16 vCPUs (AMD EPYC)."]}